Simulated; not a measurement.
{"title": "The binding of Al–O pairs in Rh", "host": {"structure": "face-centred cubic", "space_group": "Fm-3m (225)", "sites_in_the_supercell": 108, "its_shortest_side_Å": 11.4}, "method": "Plane-wave PAW DFT in VASP 6.6.1, at 0 K and with no zero-point energy, in one periodic supercell of the ideal crystal. The learned potential PET-MAD proposed starts, and r²SCAN relaxed them. PBEsol and RPBE are single points on those structures, scaled to each one's own volume, and might themselves prefer others. All three share r²SCAN's corrections for a denser k-mesh and for elastic images. Relaxations were at a fixed lattice, at 420 eV on a 2×2×2 shifted mesh. The pairs' began shaken, and any symmetry that they nearly ended with was then made exact. The guests' values are from final single points at 500 eV, on a 4×4×4 shifted mesh, with Gaussian smearing of 0.2 eV extrapolated to none. The denser mesh is 6×6×6 shifted, with r²SCAN's density held, so VASP warns of its stress and forces, which aren't used. The potential relaxed 35 placings of the pair, and r²SCAN 3 of those: the nearest few, and the potential's lowest. So a lower form, or a bound one further apart, can have been missed. Sites are compared without the correction for images, with a replaced atom going to the bulk. No run with a guest had spin.", "definitions": "A binding energy is the total energy of the two lone guests' cells, less that of the pair's cell and the perfect one, so it's positive where they attract. It's corrected for each cell's elastic energy with its periodic images, by point dipoles in an anisotropic continuum, from r²SCAN's stresses and stiffness in all three methods. Each guest is on the site that r²SCAN found lowest for it alone, of those listed as tried, and may shift in a pair. Only the lowest place of each sort is given, and another, such as a second kind of void, can lie within 0.03 eV. The host lacks only the atoms that the guests replace. No further vacancy, antisite or third guest takes part, and nothing precipitates, though any of those may lie far lower. Spins are collinear, with no spin–orbit coupling. A relaxation volume is that by which the free crystal would swell, and a moment is that in the atom's own sphere. A guest's neighbours are the host's atoms up to 0.35 Å beyond its nearest. A lone guest's offset of under 0.1 Å from its site may only be left from a shaken start.", "lab_check": "Pairs of a substitutional and an interstitial guest missed our mark against measurements. For O with Ti, V and Ta in Nb, r²SCAN binds too weakly by 0.19, 0.14 and 0.24 eV (27, 25 and 80%), so its mean error is 37% of their mean binding, where the mark was 30%. The signs and the order are right. Those measurements (Lauf and Altstetter, Acta Metall. 27, 1979) rest on a model of trapping in alloys of a few per cent. No other host, and no interstitial but O, was checked.", "known_errors": "The cell's size is probably the largest error. Going from 108 to 256 atoms moved r²SCAN's binding energy of the closest pair by 0.004 eV (2%) for Al–Al in Cu and 0.005 (10%) for Cu–Cu in Al, but by 0.08 (48%) for Ti–O in Al, whose greatest fell by 0.06 (60%). So one of under about 0.1 eV may be the cell's, even where the methods agree. Relaxing at the coarser settings can leave 0.02 eV, which is 20% of a weak binding of 0.1 eV. In five cases, denser meshes moved r²SCAN's by up to 0.024 eV (at most 14% of a case's largest), and the other two methods', with the shared correction, by up to 0.04 (at most 42%). In two, a higher cutoff with harder datasets moved them by up to 0.008 eV (5%). Those tests moved a lone guest's relaxation volume by up to 1.3 Å³ (20%). A harder search with the same potential, from another seed, found no lower pair in 6 of 6 cases. All these tests were in Al or Cu, but for one of the self-consistent mesh in Mo. Halving the smearing moves a binding energy by 0.005 eV on average (5% of a weak one), and by up to 0.025. No second code has repeated these values.", "host's_volume_per_atom_Å³": {"r²SCAN": 13.77, "PBEsol": 13.5, "RPBE": 14.31}, "lone_guests_in_r²SCAN": {"Al": {"site": "in place of Rh", "neighbours_Å": "12 Rh at 2.68", "off_its_site_Å": 0.0, "Bader_charge": 2.07, "relaxation_volume_Å³": -0.2, "principal_elastic_dipoles_eV": [-0.4, -0.4, -0.4]}, "O": {"site": "between the sites", "other_sites_tried_eV_above_it": {"off-centre in a vacancy of Rh": 0.26}, "neighbours_Å": "4 Rh at 1.91", "Bader_charge": -0.85, "relaxation_volume_Å³": 11.9, "principal_elastic_dipoles_eV": [20.9, 20.9, 20.9]}}, "pairs": [{"distance_Å": 1.76, "binding_energy_eV": {"r²SCAN": 0.856, "PBEsol": 0.858, "RPBE": 0.799}, "of_which_the_corrections_eV": {"for_images": -0.012, "to_the_densest_mesh": 0.025}, "r²SCAN": {"shared_neighbours": 0, "change_in_relaxation_volume_Å³": -1.9, "host's_largest_move_Å": 0.22, "Al": {"neighbours_Å": "3 Rh at 2.48, 6 Rh at 2.72", "off_its_site_Å": 0.32, "Bader_charge": 2.18}, "O": {"neighbours_Å": "3 Rh at 1.95", "Bader_charge": -1.11}}}, {"distance_Å": 3.22, "binding_energy_eV": {"r²SCAN": -0.064, "PBEsol": -0.036, "RPBE": -0.047}, "of_which_the_corrections_eV": {"for_images": -0.001, "to_the_densest_mesh": 0.007}, "r²SCAN": {"shared_neighbours": 2, "change_in_relaxation_volume_Å³": 0.1, "host's_largest_move_Å": 0.27, "Al": {"neighbours_Å": "2 Rh at 2.65, 1 Rh at 2.66, 2 Rh at 2.67, 2 Rh at 2.69, 1 Rh at 2.71, 2 Rh at 2.72, 2 Rh at 2.73", "off_its_site_Å": 0.04, "Bader_charge": 2.04}, "O": {"neighbours_Å": "2 Rh at 1.91, 2 Rh at 1.92", "Bader_charge": -0.85}}}, {"distance_Å": 4.18, "binding_energy_eV": {"r²SCAN": 0.103, "PBEsol": 0.098, "RPBE": 0.093}, "of_which_the_corrections_eV": {"for_images": -0.003, "to_the_densest_mesh": 0.01}, "r²SCAN": {"shared_neighbours": 1, "change_in_relaxation_volume_Å³": -0.4, "host's_largest_move_Å": 0.31, "Al": {"neighbours_Å": "1 Rh at 2.51, 1 Rh at 2.61, 2 Rh at 2.65, 2 Rh at 2.66, 2 Rh at 2.68, 2 Rh at 2.71, 2 Rh at 2.76", "off_its_site_Å": 0.07, "Bader_charge": 2.09}, "O": {"neighbours_Å": "2 Rh at 1.91, 1 Rh at 1.92, 1 Rh at 1.93", "Bader_charge": -0.85}}}], "greatest_binding_energy_of_these_eV": {"r²SCAN": 0.856, "PBEsol": 0.858, "RPBE": 0.799}, "the_methods'_agreement": {"the_closest_form": "attracts in r²SCAN, PBEsol and RPBE", "each_method's_lowest_form": "attracts in r²SCAN, PBEsol and RPBE", "methods_that_prefer_another_form_than_r²SCAN's_by_over_0.02_eV": "none"}, "pairing_constant": {"about": "The number of pairs over the product of the lone guests' numbers, all three counted per host atom, in a dilute solution at equilibrium. It's summed over the listed forms that bind, each by its number of orientations, and has no vibrational or magnetic entropy, so it's good only to an order of magnitude at best. It's less sure where a lone guest rattles on its site, as F does in Cu, whose 24 orientations could as well count as one. The guests may not move fast enough to reach it.", "log10_at_100_°C": {"r²SCAN": 12.2, "PBEsol": 12.2, "RPBE": 11.4}, "log10_at_400_°C": {"r²SCAN": 7.0, "PBEsol": 7.0, "RPBE": 6.6}}, "atoms_near_r²SCAN's_lowest_pair_Å": "Al 0.00 0.00 0.00; O -1.02 1.02 -1.02; Rh -2.21 2.21 -0.04; Rh -2.21 0.04 -2.21; Rh -0.04 2.21 -2.21; Rh 1.75 0.19 1.75; Rh -0.19 -1.75 1.75; Rh 1.75 -1.75 -0.19; Rh -2.09 0.18 1.73; Rh -0.18 2.09 1.73; Rh 1.73 2.09 -0.18; Rh -2.09 -1.73 -0.18; Rh 1.73 0.18 -2.09; Rh -0.18 -1.73 -2.09; Rh -4.00 0.18 -0.18; Rh -0.18 4.00 -0.18; Rh -0.18 0.18 -4.00; Rh -2.09 2.09 -4.00; Rh -4.00 2.09 -2.09; Rh -2.09 4.00 -2.09", "doubts": ["Some of these results are doubtful; see the notes after them."], "notes_on_the_results": {"doubts": ["r²SCAN's binding energy is still +0.10 eV in the farthest form, so further shells, and the guests' periodic images, may matter too."]}, "run_times": ["a reference's energy against its size, by r²SCAN in VASP (1 atoms): 79 s on 32 vCPUs (AMD EPYC).", "a reference's energy against its size, by PBEsol in VASP (1 atoms): 105 s on 32 vCPUs (AMD EPYC).", "a reference's energy against its size, by RPBE in VASP (1 atoms): 43 s on 32 vCPUs (AMD EPYC).", "a relaxation by r²SCAN at the quick settings, in VASP, 10 runs (108 to 109 atoms): 1,771 to 4,744 s each on 32 vCPUs (AMD EPYC, Intel Xeon).", "the strained host, for its stiffness, by r²SCAN in VASP, 6 runs (1 atoms): 308 to 544 s each on 32 vCPUs (AMD EPYC, Intel Xeon).", "tests of the perfect cell for a distortion and a moment, by r²SCAN in VASP (108 atoms): 8,045 s on 32 vCPUs (AMD EPYC).", "a single point by r²SCAN at the final settings, and on a denser mesh with its density held, in VASP, 7 runs (108 to 109 atoms): 3,075 to 24,031 s each on 32 vCPUs (AMD EPYC, Intel Xeon).", "a search with the learned potential PET-MAD, 6 runs: 23 to 150 s each on 8 vCPUs (AMD EPYC, Intel Xeon).", "a single point by PBEsol at the final settings, in VASP, 6 runs (108 to 109 atoms): 488 to 4,322 s each on 32 vCPUs (AMD EPYC, Intel Xeon).", "a single point by RPBE at the final settings, in VASP, 6 runs (108 to 109 atoms): 757 to 5,488 s each on 32 vCPUs (AMD EPYC, Intel Xeon)."]}